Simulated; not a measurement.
{"formula": "NiRuF6", "space_group": "R-3", "property": "refractive index and optical absorption", "method": {"name": "r²SCAN+U by independent particles, moved to HSE06's gap, without excitons, local fields, phonons or spin–orbit coupling", "program": "dft", "known_error": "We have no test on magnets, and in our tests on 54 other crystals with direct gaps over 1.2 eV, it missed the refractive index measured below the gap by 3% on average."}, "notes": ["The onsets share the error of HSE06's gap. In our tests on 44 magnetic insulators of 3d metals, HSE06 missed the measured gap, mostly an edge of absorption, by 0.7 eV on average, and was usually too wide.", "The remaining notes are on the crystal's structure and ground state.", "r²SCAN+U can choose the wrong magnetic order, or give one to a crystal that really has none."], "caution": "Some of these results are doubtful; see the notes after them.", "values": {"refractive_index_at_long_wavelengths": 1.73, "electronic_permittivity": 2.99, "refractive_index_at_589_nm": 1.77, "refractive_index_at_589_nm_by_polarisation": {"across c": 1.76, "along c": 1.79}, "birefringence_at_long_wavelengths": 0.032, "birefringence_at_589_nm": 0.039, "abbe_number": null, "onset_of_direct_absorption_at_1_per_μm_eV": 2.5, "onset_above_band_gap_eV": 0.05, "onset_of_direct_absorption_at_10_per_μm_eV": 4.68, "direct_absorption_at_589_nm_per_μm": 0, "efficiency_of_an_ideal_solar_cell_0.5_μm_thick_by_direct_absorption_percent": 5.5}, "structure": {"cell": {"a": 4.946, "c": 13.698}, "sites": [["Ni", "3a", 0, 0, 0], ["Ru", "3b", 0, 0, 0.5], ["F", "18f", 0.009, 0.3608, 0.2492]], "relaxed_in": "r²SCAN+U (U = 2.4 eV on Ni)", "starting_structure": "a calculated one, made by putting other elements into a structure from the Materials Project or the Crystallography Open Database and relaxing it with the learned potential PET-OMat"}, "ground_state": {"method": "r²SCAN+U", "program": "dft", "energy_above_hull_meV_per_atom": 0, "magnetic_order": "antiferromagnetic"}, "notes_on_the_results": {"notes": ["Every transition is moved up by 1.79 eV, which makes the least direct gap 2.47 eV, as in HSE06. That is also its band gap, to within 0.02 eV.", "The transition across r²SCAN+U's least direct gap is forbidden or nearly so: its Kane energy 2|p|²/m is under 0.01 eV. No transition at that point up to 3.0 eV higher has a mean Kane energy of 1 eV.", "Some polarisation reaches 1 per μm at 2.48 eV, and at 2.57 eV all of them do, a spread of 0.08 eV. By axis, it is first reached at 2.50 eV across c and 2.51 eV along c.", "Up to 9 eV, the mean ε₂, smoothed, has 6 peaks, of which the lowest in energy and the most prominent are 0.25 at 2.6 eV, 1.4 at 5.6 eV, 3.3 at 6.5 eV and 2.3 at 7.4 eV.", "The mean index rises by 0.0861 from 656 to 486 nm, for an Abbe number of 9.0, which doesn't count, since the crystal absorbs at or near those wavelengths.", "Sunlight (AM1.5G) offers 6.8 mA/cm² above the band gap of 2.45 eV, of which a film 500 nm thick on a mirror, with no reflection at its front, absorbs 2.8. With only the radiative loss of a perfect absorber with that gap, a film's efficiency would be 5.5%. That is as uncertain as the absorption near the edge.", "The shift exceeds the gap that it corrects, so the strength of the absorption near the edge is uncertain. Where that absorption is strong, the index is uncertain too, even at long wavelengths. In a magnet one shift for all transitions is crude, and those within an ion's own shell, which colour many such crystals, are missing. Its magnetic order, with its orbitals, has less symmetry than the given structure, and so adds to any difference between polarisations. Domains, or warmth, would average that part out.", "The order of its spins splits polarisations that the given structure makes alike, so the spread of the onsets is unsure, and the birefringence may owe something to that order.", "The remaining notes are on the crystal's structure and ground state.", "In its magnetic order, a distortion strains the crystal by up to 0.8% and shifts atoms by up to 0.02 Å, which is averaged out in the structure that is given.", "The crystal has moments on Ru, which has no U, and in our tests on such compounds the gap in r²SCAN+U was typically a third of HSE06's.", "The ground state leaves out spin–orbit coupling, which is strong on Ru, and can change or remove the moments, and with them the order and any gap."]}, "run_times": {"this_property": ["HSE06 single point with band energies (16 atoms, 48 k-points, bands at 4 k-points, spin-polarised): 61 s on 16 vCPUs (AMD EPYC).", "r²SCAN+U single point with independent-particle optics, 2 runs (16 atoms, 256 k-points, spin-polarised): 58 s (1 k-point for the optics, 41 empty bands) and 20 min (65 empty bands) on 16 vCPUs (AMD EPYC).", "Together these used 5.9 vCPU-hours."]}}